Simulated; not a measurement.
{"formula": "CsRbTl2F4", "space_group": "P2/m", "property": "band gap", "method": {"name": "HSE06, without phonons or spin–orbit coupling, but for the values that name the coupling", "program": "dft", "known_error": "In our tests on ten halides of Tl or Pb, HSE06 without spin–orbit coupling missed the measured gap by 0.3 eV on average, either way."}, "notes": ["The change that spin–orbit coupling makes to the gap is from HSE06 made self-consistent with it.", "In our tests on five halides of Tl or Pb, HSE06's gap with the coupling was 0.4 to 1.0 eV narrower than the measured one.", "Coordinates of k are in the reciprocal axes of the conventional cell."], "structure": {"cell": {"a": 6.965, "b": 4.02, "c": 7.004, "beta": 109.34}, "sites": [["Cs", "1a", 0, 0, 0], ["Rb", "1e", 0.5, 0.5, 0], ["Tl", "1f", 0, 0.5, 0.5], ["Tl", "1g", 0.5, 0, 0.5], ["F", "2m", 0.2555, 0, 0.7436], ["F", "2n", 0.2623, 0.5, 0.2631]], "relaxed_in": "r²SCAN", "starting_structure": "a calculated one from the Alexandria database"}, "values": {"band_gap_eV": 4.46, "gap_type": "indirect", "valence_top_at": "zone-boundary point k = (0.5, 0.5, 0)", "conduction_bottom_at": "zone-boundary point k = (0, 0, 0.5)", "least_direct_gap_eV": 4.5, "least_direct_gap_at": "zone-boundary point k = (0.5, 0.5, 0)", "band_gap_with_spin_orbit_eV": 4.29, "gap_type_with_spin_orbit": "direct, or nearly so", "least_direct_gap_with_spin_orbit_eV": 4.29}, "ground_state": {"method": "r²SCAN", "program": "dft", "energy_above_hull_meV_per_atom": 42, "band_gap_eV": 3.72, "band_gap_with_spin_orbit_eV": 3.55, "magnetic_order": "none"}, "run_times": {"this_property": ["HSE06 single point with band energies (8 atoms, 45 k-points, bands at 8 k-points): 13 s on 16 vCPUs (Intel Xeon).", "HSE06 single point (8 atoms, 16 k-points): 11 s on 16 vCPUs (Intel Xeon).", "HSE06+SOC single point (8 atoms, 16 k-points): 32 s on 16 vCPUs (AMD EPYC).", "Together these used 15 vCPU-minutes."]}}